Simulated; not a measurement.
{"formula": "NH4AgBr3", "space_group": "P-4m2", "property": "orbital make-up of the electronic states", "method": {"name": "r²SCAN, with Löwdin's projections of the states", "program": "our DFT code", "known_error": "In our tests on 61 crystals, our DFT code and VASP agreed within 0.05 eV on a centre and 1 point on a share nine times in ten, but another choice of orbitals often changes a share by 10 to 60% of itself, and typically moves a centre by 0.1 eV, or by 0.3 for an early metal's d and 0.7 for a metal's p."}, "notes": ["Our DFT code projects the states on free atoms' orbitals, made orthogonal by Löwdin's method, and our own script averages over energy, so counts and shares are approximate.", "A shell's centre is the mean energy of the middle 80% of its filled states, over all its element's atoms, and its marks are the means around their 10% and 90% points. Its count includes its share of the bonds, so a formally empty shell has one too.", "What a shell has below the lowest energy that is counted, as in the 2s bands of N, O and F, is left out, so its count can be short.", "Energies are from the Fermi level, and states are counted down to −12 eV. A shell may have gaps between its marks, so its centre is a mean and needn't be a level. Weight in a distant band can pull a mark far out, and the centre too.", "Densities of states are of both spins, and are converged to about 5%, except beside narrow peaks and in dips. Those at the Fermi level are averaged over about 0.1 eV, so beside a steep edge they take in its tail.", "The rest of the states lies in shells that aren't named, such as most elements' outer s, or in no orbital, as between the atoms. Most metals' empty p shells aren't projected on, so their neighbours' counts and shares take in part of that weight.", "These states are calculated without spin–orbit coupling, which would split Br 4p."], "caution": "The crystal's structure or ground state is in some doubt; see the notes after the results.", "structure": {"cell": {"a": 5.377, "c": 5.312}, "sites": [["Ag", "1a", 0, 0, 0], ["N", "1c", 0.5, 0.5, 0.5], ["H", "4k", 0.3444, 0.5, 0.3878], ["Br", "1d", 0, 0, 0.5], ["Br", "2g", 0, 0.5, 0.0227]], "relaxed_in": "r²SCAN", "starting_structure": "a calculated one from the Alexandria database"}, "values": {"filled_shells": {"Ag 4d": {"electrons_per_atom": 9.6, "centre_eV": -3.75, "lower_mark_eV": -4.9, "upper_mark_eV": -1.7}, "N 2p": {"electrons_per_atom": 4.2, "centre_eV": -8.9, "lower_mark_eV": -9.0, "upper_mark_eV": -8.9}, "H 1s": {"electrons_per_atom": 0.4, "centre_eV": -8.9, "lower_mark_eV": -9.0, "upper_mark_eV": -7.9}, "Br 4p": {"electrons_per_atom": 5.5, "centre_eV": -1.95, "lower_mark_eV": -4.4, "upper_mark_eV": -0.8}}, "states_at_the_fermi_level_per_eV_per_atom": 0.15, "mean_states_per_eV_per_atom_in_ranges_from_the_fermi_level": {"−1.5 to 0 eV": 0.56, "−0.3 to 0 eV": 0.16, "0 to 0.3 eV": 0.14, "0 to 1.5 eV": 0.074}, "shares_at_the_fermi_level_percent": {"Br 4p": 71, "Ag 4d": 26, "the rest": 3}, "states_at_the_fermi_level_per_eV_per_atom_of_its_element": {"Ag 4d": 0.34, "N 2p": 0.0, "H 1s": 0.0, "Br 4p": 0.31}}, "ground_state": {"method": "r²SCAN", "program": "our DFT code", "energy_above_hull_meV_per_atom": 0, "magnetic_order": "none"}, "notes_on_the_results": {"notes": ["Within 1.5 eV of the Fermi level the density of states, per eV and atom and averaged over about 0.1 eV, is highest (1.12) at −1.30 eV. It stays above half of that from −2.12 to −0.78 eV, which reaches beyond those 1.5 eV. Within 1.5 eV of the Fermi level it is lowest (0.000) at the upper end of that range.", "The remaining notes are on the crystal's structure and ground state.", "In our runs, under 1% of the halogen-rich crystals that began from a measured structure were metals without moments. So the real crystal may distort, split its valences or take moments, and have a gap, though HSE06 seldom opened one in such a metal's own structure."]}, "run_times": {"this_property": ["Our DFT code, r²SCAN single point with density of states (9 atoms, 7×7×7 k-mesh, 1,872-point k-mesh for the density of states): 14 s on 16 vCPUs (Intel Xeon)."]}}